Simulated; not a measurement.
{"formula": "HfFePdAl", "space_group": "F-43m", "property": "Bader charges", "method": {"name": "r²SCAN, with Bader's analysis of the density", "program": "our DFT code", "known_error": "In our tests on over 100 crystals, our DFT code's and VASP's mean charges of an element differed by 0.01 e in the median, and by about 0.3 e at most, in perchlorates, where our DFT code's match a calculation with all the electrons."}, "notes": ["A Bader charge is not an oxidation state: in a salt it's usually smaller, and in an alloy it also counts how the atoms share the space.", "Our own script averages the atoms' charges, and gives any maximum of the density on a bond between two like atoms of a non-metal or metalloid to those atoms.", "Electrons between the atoms, as in an electride, count as an atom's unless the density has a maximum there.", "The values leave out spin–orbit coupling.", "The remaining notes are on the crystal's structure and ground state.", "r²SCAN puts the magnetic metals Cr, Fe and Co too low in energy beside many of their compounds, so one that has been made can seem unstable, most of all where that element is among its competing phases.", "r²SCAN can give a metal moments that are too large, or that the real one lacks, and can choose the wrong order."], "caution": "The crystal's structure or ground state is in some doubt; see the notes after the results.", "values": {"mean_charges_e": {"Hf": 1.54, "Fe": -0.87, "Pd": -1.84, "Al": 1.16}, "mean_basin_volumes_Å3": {"Hf": 13.1, "Fe": 16.4, "Pd": 21.8, "Al": 9.7}}, "structure": {"cell": {"a": 6.245}, "sites": [["Hf", "4a", 0, 0, 0], ["Fe", "4c", 0.25, 0.25, 0.25], ["Pd", "4d", 0.75, 0.75, 0.75], ["Al", "4b", 0.5, 0.5, 0.5]], "relaxed_in": "r²SCAN", "starting_structure": "a calculated one from the Open Quantum Materials Database"}, "ground_state": {"method": "r²SCAN", "program": "our DFT code", "energy_above_hull_meV_per_atom": 101, "magnetic_order": "antiferromagnetic"}, "notes_on_the_results": {"notes": ["The remaining notes are on the crystal's structure and ground state.", "In its magnetic order, a distortion strains the crystal by up to 0.2%, which is averaged out in the structure that is given."]}, "run_times": {"this_property": ["Our DFT code, r²SCAN single point with Bader charges (8 atoms, 720 k-points, spin-polarised): 87 s on 4 vCPUs (Intel Xeon)."]}}